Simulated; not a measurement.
{"formula": "CoPt2", "space_group": "I4/mmm", "property": "phonon-limited electrical resistivity", "method": {"name": "Harmonic phonons and their coupling to each spin's electrons by linear response in PBEsol, without spin–orbit coupling, and then the Boltzmann equation with the spins held in the ground state's order, whose result our own script scales to the converged plasma energies", "program": "dft", "known_error": "It leaves out magnons and disorder of the spins, and in our tests it gave 0.24 to 0.79 times the measured resistivities of seven magnets that are ordered at 300 K, and Fe's current a polarisation of 21%, against 77% measured in a film (arXiv:2412.20531)."}, "notes": ["Its metals are perfectly ordered here, and a real alloy of them may not be. The resistivity is the ordered model's. Scattering by disorder is left out, and can far outweigh the phonons', so the disordered alloy's may be many times higher.", "The mesh of phonons stands for a supercell 11 Å wide.", "The resistivity that is given without an axis is the inverse of the conductivity's mean over directions, any mean free path is a mean too, and each plasma energy a root mean square.", "Magnons and disorder of the spins are left out. They add to the resistivity and mix the two spins' currents, the more so the nearer the ordering temperature is, which isn't calculated here. Spin–orbit coupling, which mixes the spins, is left out too, and may matter with Pt.", "A magnet's phonons are interpolated plainly, with no correction from the mesh for the Fermi surface, which can put λ a fifth or more off.", "These numbers are for spins that are held in order, which can itself make directions differ. If the real crystal orders only below 300 K, or not at all, then at 300 K its current isn't polarised, and any disordered moments may scatter more than the phonons do.", "It's in PBEsol since we don't run r²SCAN's linear response on magnets.", "The remaining notes are on the crystal's structure and ground state.", "r²SCAN can give a metal moments that are too large, or that the real one lacks, and can choose the wrong order."], "caution": "Some of these results are doubtful; see the notes after them.", "structure": {"cell": {"a": 2.712, "c": 11.438}, "sites": [["Co", "2a", 0, 0, 0], ["Pt", "4e", 0, 0, 0.3426]], "relaxed_in": "r²SCAN", "starting_structure": "a calculated one from the Alexandria database"}, "values": {"resistivity_300K_microohm_cm": 4.1, "resistivity_by_axis_300K_microohm_cm": {"a": 3.8, "c": 5.0}, "current_weighted_mean_free_path_300K_nm": 32, "currents_spin_polarisation_towards_the_majority_percent": 77, "largest_size_of_that_polarisation_along_any_direction_percent": 86, "carriers_by_spin": {"majority": {"plasma_energy_eV": 5.5, "states_at_fermi_level_per_eV_per_atom": 0.2, "electron_phonon_coupling_lambda": 0.13, "transport_electron_phonon_coupling": 0.13}, "minority": {"plasma_energy_eV": 4.4, "states_at_fermi_level_per_eV_per_atom": 0.7, "electron_phonon_coupling_lambda": 0.58, "transport_electron_phonon_coupling": 0.61}}}, "ground_state": {"method": "r²SCAN", "program": "dft", "energy_above_hull_meV_per_atom": 0, "magnetic_order": "ferromagnetic"}, "notes_on_the_results": {"notes": ["The values aren't for the structure given, but for the one to which it relaxes again in PBEsol, where its volume is 2.6% smaller. The moments within its atoms' spheres are 7% below the ground state's, and its net moment is 2.62 μB per formula unit, against the ground state's 2.76.", "The current is shared between the spins by Ziman's formula, as if only phonons scattered, and no collision flipped a spin. Its polarisation is then +77% in the mean over directions, and runs from +73% to +86% with the direction.", "Any mean free path isn't scaled to the converged plasma energies, and its convergence wasn't checked. With an eighth of the points on the mesh for the Fermi surface, the resistivity differs by up to 4%. For any spin that carries much of the current, the full mesh's density of states is within 3% of the converged one. The phonons' own mesh wasn't refined. The phonons were calculated directly at none of the wavevectors that would double the primitive cell, so an instability there could be missed."]}, "run_times": {"this_property": ["PBEsol single point (3 atoms, 243 k-points, spin-polarised): 7 s on 4 vCPUs (Intel Xeon).", "PBEsol relaxation (3 atoms, 1,125 k-points, spin-polarised, 5 steps): 12 s on 4 vCPUs (Intel Xeon).", "PBEsol relaxation (3 atoms, 5,400 k-points, spin-polarised, 6 steps): 22 s on 16 vCPUs (Intel Xeon).", "PBEsol DFPT electron–phonon coupling with its ground state and Boltzmann resistivity (3 atoms, 675 k-points, 25-point q-mesh, 12,800-point fine k- and q-mesh, spin-polarised): 17 min on 16 vCPUs (AMD EPYC).", "Together these used 4.6 vCPU-hours."]}}